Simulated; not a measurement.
{"formula": "Ta3NbPt", "space_group": "P2_1/m", "property": "electric field gradients and quadrupole couplings", "method": {"name": "r²SCAN", "program": "dft", "known_error": "These runs use's own PAW data, which differ from the ground state's."}, "notes": ["The gradients are for atoms at rest. Vzz is the tensor's principal value of largest size. A coupling is the size of eQVzz/h, for the isotope's tabulated quadrupole moment Q (Stone, IAEA, INDC(NDS)-0833, 2021). A site's number counts its element's sites in the structure's order.", "Spin–orbit coupling is left out, which can move the gradients at and beside Ta and Pt. In our tests it moved some heavy elements' by next to nothing, and Bi's in Bi₂Se₃ by over half.", "We haven't compared a gradient at Pt with measurement, so the known error doesn't cover it."], "caution": "Some of these results are doubtful; see the notes after them.", "values": {"sites": {"Ta1": {"Vzz_1e21_V_per_m2": 11.8, "asymmetry": 0.09, "isotope": "181Ta", "quadrupole_coupling_size_MHz": 903, "highest_NQR_line_MHz": 193}, "Ta2": {"Vzz_1e21_V_per_m2": 9.44, "asymmetry": 0.32, "isotope": "181Ta", "quadrupole_coupling_size_MHz": 723, "highest_NQR_line_MHz": 153}, "Ta3": {"Vzz_1e21_V_per_m2": 8.2, "asymmetry": 0.19, "isotope": "181Ta", "quadrupole_coupling_size_MHz": 629, "highest_NQR_line_MHz": 134}, "Nb": {"Vzz_1e21_V_per_m2": 5.31, "asymmetry": 0.51, "isotope": "93Nb", "quadrupole_coupling_size_MHz": 41.1, "highest_NQR_line_MHz": 6.7}, "Pt": {"Vzz_1e21_V_per_m2": 19.9, "asymmetry": 0.58, "Vzz_axis": "along b"}}}, "structure": {"cell": {"a": 7.122, "b": 3.377, "c": 7.215, "beta": 90.51}, "sites": [["Ta", "2e", 0.1488, 0.25, 0.0482], ["Ta", "2e", 0.3464, 0.25, 0.4462], ["Ta", "2e", 0.7522, 0.25, 0.2599], ["Nb", "2e", 0.5497, 0.25, 0.8482], ["Pt", "2e", 0.9484, 0.25, 0.6622]], "relaxed_in": "r²SCAN", "starting_structure": "a calculated one from the Alexandria database"}, "ground_state": {"method": "r²SCAN", "program": "dft", "energy_above_hull_meV_per_atom": 76, "magnetic_order": "none"}, "notes_on_the_results": {"notes": ["By Löwdin's projections in the DFT code, Pt's d orbitals hold 8.82 electrons, and dxy + dx²−y² − (dxz + dyz)/2 − dz² is −0.06, with z along the axis of Vzz. These counts move charge from anions to cations, so they compare only between sites with like neighbours, and to about 0.03 electron. A positive imbalance makes Vzz more positive, but uneven p orbitals, which aren't counted, often outweigh it.", "The gradient at Pt is what is left of large parts that cancel.", "At Ta1, Ta2, Ta3 and Nb, a coarser mesh of k-points may change the gradient by up to a quarter, or by 0.04 × 10²¹ V/m² where it is small."]}, "run_times": {"this_property": ["r²SCAN single point with electric field gradients (10 atoms, 2,176 k-points): 1.8 min on 16 vCPUs (Intel Xeon).", "r²SCAN single point with electric field gradients on a coarser k-mesh as a check (10 atoms, 1,078 k-points): 8.2 min on 4 vCPUs (Intel Xeon).", "r²SCAN single point (10 atoms, 500 k-points): 15 s on 16 vCPUs (AMD EPYC).", "Together these used 66 vCPU-minutes."]}}